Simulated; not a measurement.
{"formula": "CaCu3Al2", "space_group": "P6/mmm", "property": "plasma frequency and Fermi velocity", "method": {"name": "r²SCAN", "program": "The DFT code and BoltzTraP2 26.3.1", "known_error": "In our tests on 28 metals, its plasma frequencies missed the measured ones by 13% in the median and were mostly too high, most of all in the magnets Fe and FeSn, at 1.7 and 2.6 times the measured."}, "notes": ["BoltzTraP2 interpolated the bands from 432 irreducible k-points. The sums over the Fermi surface are at 300 K, without spin–orbit coupling. The plasma frequency is Drude's, unscreened. All electrons are taken to have one mean free path λ, which isn't calculated. Correlations that make electrons heavier are left out."], "caution": "The crystal's structure or ground state is in some doubt; see the notes after the results.", "structure": {"cell": {"a": 5.279, "c": 3.992}, "sites": [["Ca", "1a", 0, 0, 0], ["Cu", "3g", 0.5, 0, 0.5], ["Al", "2c", "1/3", "2/3", 0]], "relaxed_in": "r²SCAN", "starting_structure": "a calculated one from the Open Quantum Materials Database"}, "values": {"plasma_frequency_eV": 5.63, "rms_fermi_velocity_1e5_m_per_s": 7.53, "resistivity_times_mean_free_path_1e-16_ohm_m2": 12.7, "lowest_plasma_frequency_eV": 4.99, "highest_plasma_frequency_eV": 6.75, "resistivity_times_mean_free_path_along_best_axis_1e-16_ohm_m2": 10.1, "resistivity_times_mean_free_path_along_worst_axis_1e-16_ohm_m2": 14.6}, "ground_state": {"method": "r²SCAN", "program": "dft", "energy_above_hull_meV_per_atom": 24, "magnetic_order": "none"}, "notes_on_the_results": {"notes": ["The plasma frequency is 4.99 eV in the ab plane and 6.75 along c, with a root mean square of 5.63. On their own k-mesh, these sums have 0.34 states per eV and atom at the Fermi level.", "The resistivity times λ is 14.6 × 10⁻¹⁶ Ω m² in the ab plane and 10.1 along c, with a harmonic mean of 12.7.", "The remaining notes are on the crystal's structure and ground state.", "Another structure of this formula, one built by analogy with a form of CeCu₃Al₂, in space group Cmmm, lies 11 meV per atom below the crystal."]}, "run_times": {"this_property": ["r²SCAN single point with band energies, 4 runs (6 atoms, 640 k-points): from 10 s (bands at 84 k-points) to 24 s (bands at 320 k-points) on 4 vCPUs (AMD EPYC), summing to 63 s.", "r²SCAN single point with band energies (6 atoms, 640 k-points, bands at 432 k-points): 8 s on 16 vCPUs (AMD EPYC).", "BoltzTraP2, band interpolation and Boltzmann transport, 3 runs (6 atoms, 4 bands): from 8 s (180 irreducible k-points) to 11 s (432 irreducible k-points) on 4 vCPUs (AMD EPYC), summing to 29 s.", "Together these used 8.3 vCPU-minutes."]}}